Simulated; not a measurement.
{"formula": "Ba2PtBi2", "space_group": "C2/m", "property": "Bader charges", "method": {"name": "r²SCAN+rVV10, with Bader's analysis of the density", "program": "our DFT code", "known_error": "In our tests on over 100 crystals, our DFT code's and VASP's mean charges of an element differed by 0.01 e in the median, and by about 0.3 e at most, in perchlorates, where our DFT code's match a calculation with all the electrons."}, "notes": ["Sites are numbered by element in the order of the structure's list, and are given only where an element's atoms differ by 0.05 e or more.", "A Bader charge is not an oxidation state: in a salt it's usually smaller, and in an alloy it also counts how the atoms share the space.", "Our own script averages the atoms' charges, and gives any maximum of the density on a bond between two like atoms of a non-metal or metalloid to those atoms.", "Electrons between the atoms, as in an electride, count as an atom's unless the density has a maximum there.", "The values leave out spin–orbit coupling."], "caution": "The crystal's structure or ground state is in some doubt; see the notes after the results.", "values": {"mean_charges_e": {"Ba": 1.23, "Pt": -1.14, "Bi": -0.66}, "charges_of_unlike_sites_e": {"Bi1": -0.16, "Bi2": -1.16}, "mean_basin_volumes_Å3": {"Ba": 29.6, "Pt": 29.8, "Bi": 39.7}}, "structure": {"cell": {"a": 12.574, "b": 4.8, "c": 12.743, "beta": 118.82}, "sites": [["Ba", "4i", -0.0064, 0, 0.3461], ["Ba", "4i", 0.1696, 0, 0.114], ["Pt", "4i", 0.2986, 0, 0.6522], ["Bi", "4i", 0.3192, 0, 0.4376], ["Bi", "4i", 0.4724, 0, 0.1415]], "relaxed_in": "r²SCAN+rVV10", "starting_structure": "a calculated one from the Alexandria database"}, "ground_state": {"method": "r²SCAN+rVV10", "program": "our DFT code", "energy_above_hull_meV_per_atom": 52, "magnetic_order": "none"}, "notes_on_the_results": {"notes": ["The remaining notes are on the crystal's structure and ground state.", "Spin–orbit coupling takes the ground state's density of states at the Fermi level from 0.41 to 0.58 per eV per atom. So large a change may come from a sharp peak, and is then unreliable."]}, "run_times": {"this_property": ["Our DFT code, r²SCAN+rVV10 single point with Bader charges (10 atoms, 288 k-points): 21 s on 16 vCPUs (AMD EPYC)."]}}